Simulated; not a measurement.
{"formula": "Ba3SnN", "space_group": "P6_3/mmc", "property": "electron–phonon coupling and superconductivity", "method": {"name": "An attempt at harmonic phonons and their coupling to the electrons by linear response in r²SCAN, without spin–orbit coupling, and then at the isotropic Eliashberg equations, with an assumed μ* of 0.13, the conventional value (arXiv:cond-mat/9604124), which we take at the phonons' root mean square energy", "program": "dft", "known_error": "In our tests on 39 superconductors it gave 0.3 to 5.5 times the measured transition temperature, and typically 1.3 times, on 20 its λ was typically 1.5 times the value inferred from experiment, and a few metals that hardly superconduct, or don't, got transitions of up to 12 K."}, "notes": ["The second relaxation and the linear response have no dispersion forces."], "caution": "Some of these results are doubtful; see the notes after them.", "structure": {"cell": {"a": 7.641, "c": 6.657}, "sites": [["Ba", "6h", 0.8417, 0.6834, 0.25], ["Sn", "2c", "1/3", "2/3", 0.25], ["N", "2a", 0, 0, 0]], "relaxed_in": "r²SCAN+rVV10", "starting_structure": "a calculated one, made by putting other elements into a structure from the Materials Project or the Crystallography Open Database and relaxing it with the learned potential PET-OMat"}, "values": {"electron_phonon_coupling_lambda": null, "superconducting_temperature_K": null}, "ground_state": {"method": "r²SCAN+rVV10", "program": "dft", "energy_above_hull_meV_per_atom": 13, "magnetic_order": "ferromagnetic"}, "notes_on_the_results": {"notes": ["No value is given. The ground state has moments, which a run in PBEsol didn't keep, and this calculation is of the crystal without them.", "The run's numbers follow all the same. They may be far off.", "The DFT code relaxed the crystal again in r²SCAN, where its volume is 2.4% larger. Linear response gave its harmonic phonons and their coupling to the electrons, on a mesh that stands for a supercell 13 Å wide. The electrons' smearing of 0.4 eV, with which the phonons were calculated, can hide a weak charge-density wave. For the sums over the Fermi surface, the phonons and their coupling were interpolated onto a much denser mesh.", "Coupling: λ = 0.40, with 1.10 states per eV per atom at r²SCAN's Fermi level. The density of states is averaged over much less than 0.1 eV, and a mean over that range differs from it. The phonons that couple have a logarithmic mean of 7.8 meV and a root mean square of 13.8 meV, so λ⟨ω²⟩ = 76 meV². That product goes inversely as the mass of the atoms that move, so it weighs light atoms most, and compares the strength of scattering only between crystals of like masses. The highest phonon is 52.8 meV.", "Phonons under 7.5 meV give half of λ. By wavevector, the 46% of the zone that couples most strongly gives half. The three lowest of the 30 branches give 22%. By the atoms that move, Ba gives 0.24, Sn gives 0.12 and N gives 0.05.", "Transition: the isotropic Eliashberg equations give 0.14 K with an assumed repulsion of μ* = 0.13 at the phonons' root mean square energy, 0.32 K with 0.10 and none down to 0.1 K with 0.16. McMillan's formula gives 0.17 K, and Allen and Dynes's 0.17 K.", "The anisotropic equations, which let the gap vary over the Fermi surface as it can in a clean crystal, and follow the density of states away from the Fermi level, give 0.18 K. At a quarter of that temperature, the middle 90% of the states at the Fermi level have gaps of 0.021 to 0.033 meV, a spread of 47% of their mean. With a transition under 1 K, that spread is unsure, and isn't among the values.", "The coupling makes the electrons 1 + λ = 1.40 times as heavy, and with that their heat capacity over the temperature is γ = 18.11 mJ/(mol K²) per formula unit. The bands alone give a plasma energy of E = 2.4 eV and a Fermi speed of v = 0.26 × 10⁶ m/s, in the mean over directions. Without defects, the London penetration depth is then ħc√(1 + λ)/E = 98 nm. Mitrović's fit gives a superconducting gap of Δ = 0.0214 meV for the isotropic transition, and so a coherence length of ħv/(πΔ(1 + λ)) = 1810 nm.", "With an eighth of the points on the mesh for the Fermi surface, λ comes out within 1%, and the transition within 0.1 K. The full mesh's density of states is within 3% of the converged one. The phonons' own mesh wasn't refined.", "The Fermi level lies on a narrow peak, where the density of states is 26% above its mean over about 0.2 eV either way. The smeared phonons don't feel that peak, and scattering would wash it out, so λ may be too high.", "The remaining notes are on the crystal's structure and ground state.", "DFT often gives a metal weak moments that the real one lacks, so this one's may not be real."]}, "run_times": {"this_property": ["r²SCAN single point, 2 runs (10 atoms): 11 s (36 k-points) and 24 s (392 k-points) on 4 vCPUs (Intel Xeon).", "r²SCAN relaxation (10 atoms, 150 k-points, 5 steps): 17 s on 16 vCPUs (Intel Xeon).", "r²SCAN DFPT electron–phonon coupling with its ground state, Boltzmann resistivity and Eliashberg equations (10 atoms, 4×4×4 k-mesh, 2×2×2 q-mesh, 12×12×12 fine k- and q-mesh): 16 min on 16 vCPUs (Intel Xeon).", "Together these used 4.3 vCPU-hours."]}}